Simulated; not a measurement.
{"formula": "CaHfO3", "space_group": "Pnma", "property": "effective masses", "method": {"name": "r²SCAN without spin–orbit coupling or phonons, as the bare bands' conductivity masses, averaged over each edge's carriers at 300 K", "program": "The DFT code and BoltzTraP2 26.3.1", "known_error": "In our tests against HSE06 with spin–orbit coupling, r²SCAN's mean masses were 8% off for the electrons of 12 semiconductors and 13% off for the holes of nine, which were mostly too light."}, "notes": ["A carrier's mass is the harmonic mean over directions.", "The distance to the next band is the least at one k-point, among the states within 0.1 eV of the edge.", "The remaining notes are on the crystal's structure and ground state.", "The gap in r²SCAN is typically 20 to 30% too narrow, by our tests."], "values": {"electron_mass_mₑ": 0.95, "electron_masses_by_direction_mₑ": {"along b": 0.71, "along a": 1.0, "along c": 1.3}, "electron_density_of_states_mass_mₑ": 0.92, "effective_density_of_conduction_states_at_300_K_per_cm3": 2.2e+19, "conduction_bottom_at": "Γ", "distance_to_the_next_conduction_band_eV": 0.1, "hole_mass_mₑ": 1.5, "hole_masses_by_direction_mₑ": {"along b": 0.71, "along c": 3.1, "along a": 3.6}, "hole_density_of_states_mass_mₑ": 2.2, "effective_density_of_valence_states_at_300_K_per_cm3": 8.2e+19, "valence_top_at": "Γ", "distance_to_the_next_valence_band_eV": 0.0}, "structure": {"cell": {"a": 5.734, "b": 7.969, "c": 5.556}, "sites": [["Ca", "4c", 0.0501, 0.25, 0.4873], ["Hf", "4a", 0, 0, 0], ["O", "4c", 0.4618, 0.25, 0.6038], ["O", "8d", 0.2011, 0.5548, 0.6985]], "relaxed_in": "r²SCAN", "starting_structure": "a calculated one from the Materials Project"}, "ground_state": {"method": "r²SCAN", "program": "dft", "energy_above_hull_meV_per_atom": 0, "magnetic_order": "none"}, "run_times": {"this_property": ["r²SCAN single point with band energies, 5 runs (20 atoms, 36 k-points): from 8 s (bands at 50 k-points) to 53 s (bands at 320 k-points) on 16 vCPUs, summing to 2.2 min.", "r²SCAN single point with band energies (20 atoms, 36 k-points, bands at 21 k-points): 14 s on 4 vCPUs (AMD EPYC).", "BoltzTraP2, band interpolation and Boltzmann transport (20 atoms, 13 bands, 545 irreducible k-points): 20 s on 4 vCPUs (AMD EPYC).", "Together these used 37 vCPU-minutes."]}}